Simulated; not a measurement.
{"formula": "Ga8O5(BO4)(BO3)3", "space_group": "Cm", "property": "band gap under pressure", "method": {"name": "r²SCAN, from cells of slightly less and more volume with the shape and atoms relaxed, at 0 K", "program": "dft", "known_error": "In our tests of r²SCAN on nine mostly stiff crystals without moments, the gap's dE/d ln V was on average 1.0 eV from the measured one and its dE/dP 7 meV per GPa, though a soft crystal's error per GPa can be many times that."}, "notes": ["The remaining notes are on the crystal's structure and ground state.", "The gap in r²SCAN is typically 20 to 30% too narrow, by our tests."], "caution": "The crystal's structure or ground state is in some doubt; see the notes after the results.", "values": {"gap_slope_with_pressure_meV_per_GPa": 49.5, "gap_slope_with_log_volume_eV": -6.88, "least_direct_gap_slope_with_log_volume_eV": -7.02, "hydrostatic_bulk_modulus_GPa": 139}, "structure": {"cell": {"a": 15.157, "b": 5.738, "c": 10.84, "beta": 134.01}, "sites": [["Ga", "2a", 0, 0, 0], ["Ga", "2a", 0.014, 0, 0.5555], ["Ga", "2a", 0.1478, 0, 0.4558], ["Ga", "2a", 0.8184, 0, 0.1646], ["Ga", "4b", 0.2423, 0.2491, 0.3237], ["Ga", "4b", 0.2455, 0.2474, 0.8314], ["B", "2a", 0.2048, 0, 0.0426], ["B", "2a", 0.4914, 0, 0.0368], ["B", "2a", 0.4916, 0, 0.5978], ["B", "2a", 0.7285, 0, 0.5608], ["O", "2a", 0.0735, 0, 0.9248], ["O", "2a", 0.127, 0, 0.245], ["O", "2a", 0.1935, 0, 0.6727], ["O", "2a", 0.2475, 0, 0.9548], ["O", "2a", 0.3659, 0, 0.478], ["O", "2a", 0.6141, 0, 0.1747], ["O", "2a", 0.7501, 0, 0.7058], ["O", "2a", 0.7858, 0, 0.9693], ["O", "2a", 0.8491, 0, 0.4249], ["O", "2a", 0.9879, 0, 0.3558], ["O", "4b", 0.0581, 0.2953, 0.66], ["O", "4b", 0.2178, 0.2927, 0.4862], ["O", "4b", 0.2584, 0.2127, 0.162], ["O", "4b", 0.4263, 0.2079, 0.9642]], "relaxed_in": "r²SCAN", "starting_structure": "a calculated one from the Materials Project"}, "ground_state": {"method": "r²SCAN", "program": "dft", "energy_above_hull_meV_per_atom": 31, "band_gap_eV": 3.58, "magnetic_order": "none"}, "notes_on_the_results": {"notes": ["With 2% less and more volume (steps of 0.02 in ln V), and the shape and atoms relaxed, the pressure changes by +2.88 and −2.68 GPa, which is a bulk modulus of 139 GPa. Each 1% of volume changes a by 0.35%, b by 0.14% and c by 0.44%, and the angles too.", "The r²SCAN gap changes by +134 meV when squeezed and by −141 meV when stretched, so dE/d ln V is −6.88 eV and dE/dP is 49.5 meV per GPa.", "The least direct gap changes by +137 meV when squeezed and by −143 meV when stretched, so its dE/d ln V is −7.02 eV and its dE/dP is 50.5 meV per GPa.", "The remaining notes are on the crystal's structure and ground state.", "Learned potentials relaxed some other structures of this formula and put them higher, and DFT didn't calculate them, so one may still be lower."]}, "run_times": {"this_property": ["r²SCAN relaxation in a fixed cell, 4 runs (30 atoms, 144 k-points): from 81 s to 2.3 min (both of those: 6 steps) on 16 vCPUs, summing to 6.8 min.", "r²SCAN relaxation in a fixed cell (30 atoms, 144 k-points, 6 steps): 6 s on one H100 GPU.", "r²SCAN relaxation in a fixed cell, 2 runs (30 atoms, 144 k-points): 49 s (4 steps) and 57 s (5 steps) on 16 vCPUs (AMD EPYC).", "r²SCAN single point with band energies, 3 runs (30 atoms, 36 k-points, bands at 43 k-points): 10 to 16 s each on 16 vCPUs (AMD EPYC), summing to 41 s.", "Together these used 2.5 vCPU-hours and 6 s of an H100."]}}